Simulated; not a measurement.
{"formula": "KLiV2O6", "space_group": "C2/c", "property": "band gap", "method": {"name": "HSE06, without phonons or spin–orbit coupling, but for the values that name the coupling", "program": "dft"}, "notes": ["HSE06's band edges were sought on its k-mesh, at points where the ground state's bands lie at or near their edges, and where its own levels pointed to a narrower gap. So a place that symmetry doesn't fix is usually taken from those bands, and is only rough.", "Coordinates of k are in the reciprocal axes of the conventional cell."], "structure": {"cell": {"a": 10.039, "b": 11.16, "c": 5.823, "beta": 110.45}, "sites": [["K", "4e", 0, 0.1096, 0.25], ["Li", "4e", 0, 0.7795, 0.25], ["V", "8f", 0.183, 0.4199, 0.1745], ["O", "8f", 0.0993, 0.2947, 0.0654], ["O", "8f", 0.1432, 0.1035, 0.7295], ["O", "8f", 0.1438, 0.4702, 0.4382]], "relaxed_in": "r²SCAN", "starting_structure": "a calculated one from the Alexandria database"}, "values": {"band_gap_eV": 4.57, "gap_type": "indirect", "valence_top_at": "near k = (0.59, 0, 0.3)", "conduction_bottom_at": "near k = (0.75, 0, −0.1)", "least_direct_gap_eV": 4.63, "least_direct_gap_at": "near k = (0.09, 1, −0.14)", "band_gap_with_spin_orbit_eV": 4.57}, "ground_state": {"method": "r²SCAN", "program": "dft", "energy_above_hull_meV_per_atom": 19, "band_gap_eV": 3.38, "magnetic_order": "none"}, "notes_on_the_results": {"notes": ["Spin–orbit coupling doesn't change the gap in r²SCAN on this structure, and so is taken not to change HSE06's."], "on_the_method": {"known_error": "In our tests on 35 oxides of early transition metals to which it gave over 4 eV, HSE06's gap was always wider than the measured one, mostly an edge of absorption, by 1.0 eV on average."}}, "run_times": {"this_property": ["HSE06 single point with band energies (20 atoms, 24 k-points, bands at 6 k-points): 15 s on 16 vCPUs (Intel Xeon).", "r²SCAN+SOC single point with band energies (20 atoms, 36 k-points, with a search for the band edges over many further k-points): 19 s on 16 vCPUs (Intel Xeon).", "Together these used 9.1 vCPU-minutes.", "Of these, the runs added for a study of the band edges with spin–orbit coupling (methods run: r²SCAN+SOC) used 5.1 vCPU-minutes.", "A calculation may also rest on runs that weren't added for it."]}}